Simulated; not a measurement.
{"formula": "CaFe2CmO6", "space_group": "P-1", "property": "electric field gradients and quadrupole couplings", "method": {"name": "r²SCAN+U (U = 2.5 eV on Fe)", "program": "dft", "known_error": "In our tests on 74 crystals, none a known magnet or with a U, 83 quadrupole couplings lay typically 10% from the measured ones, but small ones can be far off, and in four salts with nearly degenerate d orbitals Fe's Mössbauer splittings were mostly 1.6 to 3 times too large."}, "notes": ["The gradients are for atoms at rest. Vzz is the tensor's principal value of largest size. A coupling is the size of eQVzz/h, for the isotope's tabulated quadrupole moment Q (Stone, IAEA, INDC(NDS)-0833, 2021). A site's number counts its element's sites in the structure's order.", "Spin–orbit coupling is left out, which can move the gradients at and beside Cm. In our tests it moved some heavy elements' by next to nothing, and Bi's in Bi₂Se₃ by over half.", "The gradients are those of the magnetic state, whose order, uneven filling of the orbitals or slight distortion can give a site a gradient or an asymmetry that the structure's symmetry forbids. Where it makes a site's atoms differ, the largest is given. An NQR line leaves out the hyperfine field of that order, which would split it.", "The remaining notes are on the crystal's structure and ground state.", "Nearly all the compounds of Cm from which the hull is built are copies of like elements' compounds, so a missing competing phase is likelier than usual.", "The ground state's band edges weren't searched for again with spin–orbit coupling, so its gap with that may be too wide. The ground state's two gaps alone don't show whether spin–orbit coupling has inverted the bands.", "In our tests on oxides, the gap in r²SCAN with a U missed measured ones by 0.5 eV on average, and was about as often too wide as too narrow.", "r²SCAN+U can choose the wrong magnetic order, or give one to a crystal that really has none."], "caution": "Some of these results are doubtful; see the notes after them.", "values": {"sites": {"Ca": {"Vzz_1e21_V_per_m2": -2.4, "asymmetry": 0.02, "isotope": "43Ca", "quadrupole_coupling_size_MHz": 2.36, "highest_NQR_line_MHz": 0.507}, "Fe1": {"Vzz_1e21_V_per_m2": -4.98, "asymmetry": 0.25}, "Fe2": {"Vzz_1e21_V_per_m2": -0.7, "asymmetry": 0.42}, "Fe3": {"Vzz_1e21_V_per_m2": 0.91, "asymmetry": 0.84}, "Fe4": {"Vzz_1e21_V_per_m2": -3.83, "asymmetry": 0.16}, "Cm": {"Vzz_1e21_V_per_m2": null}, "O1": {"Vzz_1e21_V_per_m2": 8.55, "asymmetry": 0.24, "Vzz_axis": "towards a neighbouring Fe", "isotope": "17O", "quadrupole_coupling_size_MHz": 5.29, "highest_NQR_line_MHz": 1.57}, "O2": {"Vzz_1e21_V_per_m2": 8.94, "asymmetry": 0.28, "Vzz_axis": "towards a neighbouring Fe", "isotope": "17O", "quadrupole_coupling_size_MHz": 5.54, "highest_NQR_line_MHz": 1.64}, "O3": {"Vzz_1e21_V_per_m2": 8.94, "asymmetry": 0.2, "Vzz_axis": "towards a neighbouring Fe", "isotope": "17O", "quadrupole_coupling_size_MHz": 5.53, "highest_NQR_line_MHz": 1.65}, "O4": {"Vzz_1e21_V_per_m2": 5.1, "asymmetry": 0.19, "Vzz_axis": "towards a neighbouring Fe", "isotope": "17O", "quadrupole_coupling_size_MHz": 3.16, "highest_NQR_line_MHz": 0.941}, "O5": {"Vzz_1e21_V_per_m2": 5.22, "asymmetry": 0.18, "Vzz_axis": "towards a neighbouring Fe", "isotope": "17O", "quadrupole_coupling_size_MHz": 3.23, "highest_NQR_line_MHz": 0.964}, "O6": {"Vzz_1e21_V_per_m2": 8.62, "asymmetry": 0.15, "Vzz_axis": "towards a neighbouring Fe", "isotope": "17O", "quadrupole_coupling_size_MHz": 5.33, "highest_NQR_line_MHz": 1.59}}}, "structure": {"cell": {"a": 5.4, "b": 5.529, "c": 7.591, "alpha": 89.49, "beta": 90.24, "gamma": 91.6}, "sites": [["Ca", "2i", 0.0151, 0.55, 0.2491], ["Fe", "1a", 0, 0, 0], ["Fe", "1b", 0, 0, 0.5], ["Fe", "1e", 0.5, 0.5, 0], ["Fe", "1h", 0.5, 0.5, 0.5], ["Cm", "2i", 0.49, 0.0521, 0.2502], ["O", "2i", 0.0838, 0.0249, 0.7446], ["O", "2i", 0.2069, 0.2807, 0.4504], ["O", "2i", 0.2177, 0.2954, 0.0466], ["O", "2i", 0.2899, 0.8026, 0.0406], ["O", "2i", 0.3009, 0.7875, 0.4587], ["O", "2i", 0.4147, 0.5178, 0.7558]], "relaxed_in": "r²SCAN+U (U = 2.5 eV on Fe)", "starting_structure": "a guess, made by putting other elements into another crystal's structure, with its cell estimated from like compounds, by learned potentials and a fit to DFT's volumes"}, "ground_state": {"method": "r²SCAN+U", "program": "dft", "energy_above_hull_meV_per_atom": 2, "magnetic_order": "antiferromagnetic"}, "notes_on_the_results": {"notes": ["In 10²¹ V/m², Vzz comes out as −21.3 (asymmetry 0.90) at Cm. That isn't given as a value, since the f shell may be partly filled, and this calculation can't be relied on for which of its orbitals are filled.", "By Löwdin's projections, O2's p orbital along the axis of Vzz holds 1.56 electrons, and the two across it 1.75 each on average; O3's p orbital along the axis of Vzz holds 1.56 electrons, and the two across it 1.74 each on average; O6's p orbital along the axis of Vzz holds 1.56 electrons, and the two across it 1.74 each on average. These counts move charge from anions to cations, so they compare only between sites with like neighbours, and to about 0.03 electron. In our tests an imbalance of under 0.2 electron followed the gradient poorly.", "Where the asymmetry is near 1, Vzz's sign and axis say little.", "The remaining notes are on the crystal's structure and ground state.", "The electrons with a U may settle in several states, and this is the lowest that a search found in this cell."]}, "run_times": {"this_property": ["r²SCAN+U single point with electric field gradients (40 atoms, 90 k-points, spin-polarised): 38 s on 16 vCPUs (AMD EPYC).", "r²SCAN+U single point (40 atoms, 90 k-points, spin-polarised): 52 s on 16 vCPUs (AMD EPYC).", "Together these used 24 vCPU-minutes."]}}